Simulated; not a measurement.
{"formula": "Ca2AgGa12", "space_group": "P4/nbm", "property": "electric field gradients and quadrupole couplings", "method": {"name": "r²SCAN", "program": "dft", "known_error": "In our tests on 74 crystals, 83 quadrupole couplings of various elements lay typically 10% from the measured ones, and within 25% four times in five, though small ones can be far off."}, "notes": ["The gradients are for atoms at rest. Vzz is the tensor's principal value of largest size. A coupling is the size of eQVzz/h, for the isotope's tabulated quadrupole moment Q (Stone, IAEA, INDC(NDS)-0833, 2021). A site's number counts its element's sites in the structure's order."], "caution": "Some of these results are doubtful; see the notes after them.", "structure": {"origin_choice": 2, "cell": {"a": 6.137, "c": 15.697}, "sites": [["Ca", "4h", 0.75, 0.25, 0.2511], ["Ag", "2c", 0.75, 0.25, 0], ["Ga", "4g", 0.25, 0.25, 0.1823], ["Ga", "4g", 0.25, 0.25, 0.3384], ["Ga", "8m", -0.0001, 0.0001, 0.0926], ["Ga", "8m", 0.0308, 0.9692, 0.4236]], "relaxed_in": "r²SCAN", "starting_structure": "a calculated one from the Alexandria database"}, "values": {"sites": {"Ca": {"Vzz_1e21_V_per_m2": -0.25, "asymmetry": 0.22, "isotope": "43Ca", "quadrupole_coupling_size_MHz": 0.25, "highest_NQR_line_MHz": 0.053}, "Ag": {"Vzz_1e21_V_per_m2": null}, "Ga1": {"Vzz_1e21_V_per_m2": -2.37, "asymmetry": 0.0, "Vzz_axis": "along c (towards a neighbouring Ga)", "isotope": "69Ga", "quadrupole_coupling_size_MHz": 9.79, "highest_NQR_line_MHz": 4.89}, "Ga2": {"Vzz_1e21_V_per_m2": -1.93, "asymmetry": 0.0, "Vzz_axis": "along c (towards a neighbouring Ga)", "isotope": "69Ga", "quadrupole_coupling_size_MHz": 8.0, "highest_NQR_line_MHz": 4.0}, "Ga3": {"Vzz_1e21_V_per_m2": 3.06, "asymmetry": 0.81, "Vzz_axis": "at right angles to c", "isotope": "69Ga", "quadrupole_coupling_size_MHz": 12.6, "highest_NQR_line_MHz": 6.97}, "Ga4": {"Vzz_1e21_V_per_m2": -9.58, "asymmetry": 0.89, "Vzz_axis": "towards a neighbouring Ga", "isotope": "69Ga", "quadrupole_coupling_size_MHz": 39.6, "highest_NQR_line_MHz": 22.3}}}, "ground_state": {"method": "r²SCAN", "program": "dft", "energy_above_hull_meV_per_atom": 22, "magnetic_order": "none"}, "notes_on_the_results": {"notes": ["In 10²¹ V/m², Vzz comes out as +1.03 (asymmetry 0.00) at Ag. That isn't given as a value, since it changes much with the k-points.", "At Ga1, a coarser mesh of k-points changes the gradient by 11%.", "At Ga2, a coarser mesh of k-points changes the gradient by 9%.", "By Löwdin's projections, Ga1's p orbital along the axis of Vzz holds 0.80 electrons, and the two across it 0.79 each on average; Ga3's p orbital along the axis of Vzz holds 0.60 electrons, and the two across it 0.76 each on average; Ga4's p orbital along the axis of Vzz holds 0.78 electrons, and the two across it 0.58 each on average. These counts move charge from anions to cations, so they compare only between sites with like neighbours, and to about 0.03 electron. In our tests such counts followed large changes of a gradient, but not always those of about 10%.", "At Ca, a coarser mesh of k-points may change the gradient by up to a quarter, or by 0.04 × 10²¹ V/m² where it is small.", "Where the asymmetry is near 1, Vzz's sign and axis say little.", "The remaining notes are on the crystal's structure and ground state.", "The crystal's relaxation moved far from the starting structure."]}, "run_times": {"this_property": ["r²SCAN single point with electric field gradients, 2 runs (30 atoms): 23 s (100 k-points) and 33 s (196 k-points) on 16 vCPUs (Intel Xeon).", "r²SCAN single point (30 atoms, 144 k-points): 63 s on 16 vCPUs (Intel Xeon).", "Together these used 32 vCPU-minutes."]}}